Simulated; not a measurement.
{"formula": "Cu2TiAl", "space_group": "P6_3/mmc", "property": "orbital make-up of the electronic states", "method": {"name": "r²SCAN, with Löwdin's projections of the states", "program": "our DFT code", "known_error": "In our tests on 61 crystals, our DFT code and VASP agreed within 0.05 eV on a centre and 1 point on a share nine times in ten, but another choice of orbitals often changes a share by 10 to 60% of itself, and typically moves a centre by 0.1 eV, or by 0.3 for an early metal's d and 0.7 for a metal's p."}, "notes": ["Our DFT code projects the states on free atoms' orbitals, made orthogonal by Löwdin's method, and our own script averages over energy, so counts and shares are approximate.", "A shell's centre is the mean energy of the middle 80% of its filled states, over all its element's atoms, and its marks are the means around their 10% and 90% points. Its count includes its share of the bonds, so a formally empty shell has one too.", "Energies are from the Fermi level, and states are counted down to −12 eV, or −17 for Ti 3d and Al 3p. A shell may have gaps between its marks, so its centre is a mean and needn't be a level. Weight in a distant band can pull a mark far out, and the centre too.", "Densities of states are of both spins, and are converged to about 5%, except beside narrow peaks and in dips. Those at the Fermi level are averaged over about 0.1 eV, so beside a steep edge they take in its tail.", "The rest of the states lies in shells that aren't named, such as most elements' outer s, or in no orbital, as between the atoms. Most metals' empty p shells aren't projected on, so their neighbours' counts and shares take in part of that weight."], "values": {"filled_shells": {"Cu 3d": {"electrons_per_atom": 9.7, "centre_eV": -3.88, "lower_mark_eV": -4.8, "upper_mark_eV": -2.8}, "Ti 3d": {"electrons_per_atom": 3.0, "centre_eV": -1.94, "lower_mark_eV": -5.1, "upper_mark_eV": -0.3}, "Al 3p": {"electrons_per_atom": 2.8, "centre_eV": -3.27, "lower_mark_eV": -6.5, "upper_mark_eV": -0.7}}, "states_at_the_fermi_level_per_eV_per_atom": 0.39, "mean_states_per_eV_per_atom_in_ranges_from_the_fermi_level": {"−1.5 to 0 eV": 0.55, "−0.3 to 0 eV": 0.4, "0 to 0.3 eV": 0.43, "0 to 1.5 eV": 0.82}, "shares_at_the_fermi_level_percent": {"Ti 3d": 63, "Al 3p": 17, "Cu 3d": 12, "the rest": 9}, "states_at_the_fermi_level_per_eV_per_atom_of_its_element": {"Cu 3d": 0.092, "Ti 3d": 0.99, "Al 3p": 0.26}}, "structure": {"cell": {"a": 4.105, "c": 7.594}, "sites": [["Cu", "4f", "1/3", "2/3", 0.5888], ["Ti", "2c", "1/3", "2/3", 0.25], ["Al", "2a", 0, 0, 0]], "relaxed_in": "r²SCAN", "starting_structure": "a calculated one from the Open Quantum Materials Database"}, "ground_state": {"method": "r²SCAN", "program": "our DFT code", "energy_above_hull_meV_per_atom": 57, "magnetic_order": "none"}, "notes_on_the_results": {"notes": ["Within 1.5 eV of the Fermi level the density of states, per eV and atom and averaged over about 0.1 eV, is highest (1.66) at +1.05 eV. Within 1.5 eV of the Fermi level it is lowest (0.32) at +0.60 eV.", "The remaining notes are on the crystal's structure and ground state.", "The crystal lies 57 meV per atom above another structure of this formula, a measured one (COD 1541231) in space group Fm-3m."]}, "run_times": {"this_property": ["Our DFT code, r²SCAN single point with density of states (8 atoms, 500 k-points, 3,249-point k-mesh for the density of states): 49 s on 4 vCPUs (Intel Xeon)."]}}